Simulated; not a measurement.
{"formula": "CaSn0.75Zr0.25O3", "space_group": "Pnma", "property": "random alloy", "of": {"alloy": "CaSn1-xZrxO3", "x": 0.25}, "method": {"name": "r²SCAN on a special quasirandom cell of 120 atoms, at 0 K and without the entropy of mixing; the gap is HSE06's without spin–orbit coupling, self-consistent on one k-point, plus what a dense mesh adds in the end members, and with degenerate band edges averaged", "program": "The DFT code, and icet 4.0 for the arrangement", "known_error": "In our tests on crystals other than halides to which it gave 4 to 6 eV, HSE06 missed 14 measured band gaps by 0.4 eV on average, nearly always too narrow, and 28 edges of absorption by as much, either way; in 15 alloys, mostly of tetrahedral semiconductors, its bowing was 0.2 eV off on average."}, "notes": ["A point with no name holds a band edge of an end member, and in the alloy may lie on a valley's slope.", "In our tests two codes' mixing energies differed by up to 1.3 meV per atom, which here would be 0.03 eV in the interaction parameter.", "The distances are means over each shared site's 6 nearest atoms.", "Coordinates of k are in the reciprocal axes of the conventional cell."], "caution": "Some of these results are doubtful; see the notes after them.", "values": {"band_gap_eV": 4.75, "band_gap_with_spin_orbit_eV": 4.75, "gap_type": "indirect", "valence_top_at": "zone-boundary point k = (0.5, 0, 0.5)", "conduction_bottom_at": "Γ", "least_direct_gap_eV": 4.89, "gaps_to_the_conduction_edge_at_other_points_eV": {"near k = (0, 0.28, 0)": 5.07}, "end_members_gaps_in_this_structure_eV": {"CaSnO3": 4.19, "CaZrO3": 5.64}, "mixing_energy_meV_per_atom": -2.5, "interaction_parameter_eV_per_shared_site": -0.068, "formation_energy_eV_per_atom": -2.776, "density_g_per_cm3": 5.31, "volume_Å3_per_atom": 12.51, "volume_above_vegards_law_percent": 0.1, "mean_nearest_neighbour_distances_Å": {"Sn–O": 2.07, "Zr–O": 2.09}}, "structure": {"cell": {"a": 5.706, "b": 7.927, "c": 5.53}, "sites": [["Ca", "4c", 0.0526, 0.25, 0.486], [{"Sn": 0.75, "Zr": 0.25}, "4a", 0, 0, 0], ["O", "4c", 0.4612, 0.25, 0.604], ["O", "8d", 0.2014, 0.5546, 0.6982]], "relaxed_in": "r²SCAN", "starting_structure": "one between the relaxed CaSnO3 and CaZrO3, both begun in the structure of CaSnO3, which is a measured one from the Crystallography Open Database"}, "ground_state": {"method": "r²SCAN", "program": "dft", "energy_above_hull_meV_per_atom": 1}, "notes_on_the_results": {"notes": ["The gap lies 0.2 eV above the line between the end members', and may be too wide by about as much, since so small a cell lacks the larger clusters that would narrow it. The bowing is in the same doubt.", "The bowing is of the gap from zone-boundary point k = (0.5, 0, 0.5) to Γ, which is 4.19 eV in CaSnO3 and 5.79 in CaZrO3.", "Among measured and predicted phases the hull is of CaSnO3 (Pnma) and Ca2ZrSnO6 (P2_1/c), and lies 4 meV per atom below the end members in this structure, from which the mixing energy is taken.", "The structure is the supercell's average, in CaSnO3's symmetry, and the atoms lie up to 0.05 Å from its sites. A learned potential took the relaxation's first steps, and DFT finished it.", "The formation energy is relative to fcc Ca, grey Sn, ω-Zr (lower in r²SCAN than its usual form) and O₂ molecules."]}, "run_times": {"this_property": ["r²SCAN single point, 3 runs (20 atoms): from 10 s (36 k-points, spin-polarised) to 52 s (150 k-points) on 4 vCPUs, summing to 72 s.", "r²SCAN relaxation (20 atoms, 36 k-points, 5 steps): 17 s on 4 vCPUs (Intel Xeon).", "r²SCAN single point with band energies (20 atoms, 36 k-points, bands at 71 k-points): 7 s on 16 vCPUs (AMD EPYC).", "r²SCAN single point with band energies (20 atoms, 36 k-points, bands at 8 k-points): 17 s on 4 vCPUs (Intel Xeon).", "r²SCAN+SOC single point with band energies (20 atoms, 24 k-points, bands at 13 k-points): 12 s on 16 vCPUs (AMD EPYC).", "The learned potential PET-MAD, first guess at the structure, which DFT may not use (20 atoms): 12 s on 4 vCPUs (Intel Xeon).", "r²SCAN single point, 5 runs (20 atoms): from 9 s (48 k-points) to 20 s (150 k-points) on 4 vCPUs (AMD EPYC), summing to 67 s.", "r²SCAN relaxation, 2 runs (20 atoms): 14 s (36 k-points, 4 steps) and 15 s (24 k-points, 5 steps) on 4 vCPUs (AMD EPYC).", "r²SCAN relaxation (120 atoms, 2×2×2 k-mesh, 4 steps): 74 s on 16 vCPUs (AMD EPYC).", "r²SCAN single point with band energies, 2 runs: 12 s (20 atoms, 36 k-points, bands at 72 k-points) and 32 s (120 atoms, 1 k-point, bands at 4 k-points) on 16 vCPUs (AMD EPYC).", "r²SCAN single point with band energies, 3 runs (20 atoms): from 5 s (6 k-points, bands at 4 k-points) to 12 s (36 k-points, bands at 15 k-points) on 4 vCPUs (AMD EPYC), summing to 22 s.", "The learned potential PET-MAD, relaxations of the shaken end members, with the choice of their supercell (120 atoms): 42 s on 4 vCPUs (Intel Xeon).", "HSE06 single point with band energies, 4 runs (20 atoms, bands at 4 k-points): from 12 s (24 k-points) to 37 s (6 k-points) on 16 vCPUs (AMD EPYC), summing to 88 s.", "icet and the learned potential PET-MAD, search for a special quasirandom structure, and its relaxation to start DFT from (120 atoms): 37 s on 4 vCPUs (Intel Xeon).", "r²SCAN+SOC single point with band energies, 2 runs (20 atoms, 6 k-points, bands at 4 k-points): 12 to 13 s each on 4 vCPUs (AMD EPYC).", "HSE06 single point with unfolded bands (120 atoms, 1 k-point, bands at 4 k-points): 41 min on 16 vCPUs (AMD EPYC).", "Together these used 12 vCPU-hours.", "Of these, the runs added for a random alloy's supercell (methods run: r²SCAN, a learned potential, HSE06, r²SCAN+SOC) used 12 vCPU-hours.", "A calculation may also rest on runs that weren't added for it.", "Its runs, timed or not, include those on its pure end members."]}}